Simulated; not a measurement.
{"formula": "Y4Si3", "space_group": "I-43d", "property": "phonon-limited electrical resistivity", "method": {"name": "An attempt at harmonic phonons and their coupling to the electrons by linear response in r²SCAN, without spin–orbit coupling, and then at the Boltzmann equation, whose result our own script scales to the converged plasma energy", "program": "dft", "known_error": "In our tests it gave 0.35 to 1.6 times the measured resistivities of 37 compounds, and typically 0.85 times. Those runs had passed the checks that this one failed."}, "notes": ["The DFT code relaxed the crystal again in r²SCAN, where its volume is the same. Linear response gave its harmonic phonons and their coupling to the electrons, on a mesh that stands for a supercell 15 Å wide. The electrons' smearing of 0.4 eV, with which the phonons were calculated, can hide a weak charge-density wave. For the sums over the Fermi surface, the phonons and their coupling were interpolated onto a much denser mesh."], "caution": "Some of these results are doubtful; see the notes after them.", "structure": {"cell": {"a": 8.795}, "sites": [["Y", "16c", 0.0658, 0.0658, 0.0658], ["Si", "12a", 0.375, 0, 0.25]], "relaxed_in": "r²SCAN", "starting_structure": "a calculated one, made by putting other elements into a structure from the Materials Project or the Crystallography Open Database and relaxing it with the learned potential PET-OMat"}, "values": {"resistivity_300K_microohm_cm": null}, "ground_state": {"method": "r²SCAN", "program": "dft", "energy_above_hull_meV_per_atom": 6, "magnetic_order": "none"}, "notes_on_the_results": {"notes": ["No value is given. It is a semimetal or a poor metal, with a plasma energy of 0.6 eV in r²SCAN, whose few carriers depend too much on the functional and the mesh.", "Its Fermi surface has features that are too fine for the mesh. The run's numbers follow all the same. They may be far off.", "By the Boltzmann equation, phonons give a perfect crystal 63.1 μΩ cm at 300 K.", "Carriers, in r²SCAN: a plasma energy of 0.55 eV, 0.06 states per eV per atom at the Fermi level, and a root mean square speed of 0.22 × 10⁶ m/s.", "Scattering: λ = 0.03, and λ_tr = 0.05 with each collision counted by how much it turns the current. Half of λ_tr comes from phonons under 19.9 meV. The lifetime, by Drude's formula, is 254 fs.", "In μΩ cm, the resistivity is 1207 λ_tr over the square of the plasma energy in eV, times 0.94 for how fully 300 K excites the phonons, and times 0.36 for the rest: the current favours the states that scatter least, and the bands change within kT of the Fermi level. With only the temperature and the phonons' excitation changed, as in Ziman's formula, it rises by 0.373% per K at 300 K, and falls to 8.72 μΩ cm at 77 K, where that formula errs high. Half of the resistivity at 77 K comes from phonons under 13.9 meV.", "The mean free path, weighted by the current, is 155 nm. A square wire 8 nm wide along an edge of the cubic cell would have 740 μΩ cm, if its walls scatter every electron diffusely. Wires in other directions may differ: in our two tests on cubic metals, they gave up to 7% more in NiAl, and about twice as much in ReO₃.", "By Drude's formula, the resistivity is scaled from the plasma energy on the Fermi surface's mesh to the converged one. The mean free path isn't scaled, and its change with the mesh isn't given. With an eighth of the points on the mesh for the Fermi surface, the resistivity comes out 49% higher, and the wire's differs by 4%. That is usually mostly the coarser mesh's own error, and no error bar. The density of states on the mesh for the Fermi surface is 8% above the converged one, so λ is probably about as much too high. The figure that is given for the states at the Fermi level is the converged one, and not the mesh's. The phonons' own mesh wasn't refined."]}, "run_times": {"this_property": ["r²SCAN single point, 2 runs (14 atoms): 4 s (3×3×3 k-mesh) and 13 s (7×7×7 k-mesh) on 4 vCPUs (Intel Xeon 6975P-C).", "r²SCAN relaxation (14 atoms, 5×5×5 k-mesh, 2 steps): 18 s on 4 vCPUs (Intel Xeon Platinum 8488C).", "r²SCAN DFPT electron–phonon coupling with its ground state, Boltzmann resistivity and Eliashberg equations (14 atoms, 4×4×4 k-mesh, 2×2×2 q-mesh, 12×12×12 fine k- and q-mesh): 75 min on 16 vCPUs (AMD EPYC).", "Together these used 20 vCPU-hours."]}}